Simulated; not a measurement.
{"formula": "C4H12O14P2Zn", "space_group": "P-1", "property": "band gap under pressure", "method": {"name": "r²SCAN+rVV10, from cells of slightly less and more volume with the shape and atoms relaxed, at 0 K", "program": "dft", "known_error": "In our tests of r²SCAN on nine mostly stiff crystals without moments, the gap's dE/d ln V was on average 1.0 eV from the measured one and its dE/dP 7 meV per GPa, though a soft crystal's error per GPa can be many times that."}, "notes": ["Its molecules, chains or layers are only weakly bound to one another, so the modulus, and any slope per GPa, is rough.", "The remaining notes are on the crystal's structure and ground state.", "The gap in r²SCAN+rVV10 is typically 20 to 30% too narrow, by our tests."], "values": {"gap_slope_with_pressure_meV_per_GPa": -110, "gap_slope_with_log_volume_eV": 3.02, "least_direct_gap_slope_with_log_volume_eV": 3.63, "hydrostatic_bulk_modulus_GPa": 27.6}, "structure": {"cell": {"a": 5.085, "b": 5.202, "c": 11.654, "alpha": 79.33, "beta": 88.55, "gamma": 84.78}, "sites": [["Zn", "1a", 0, 0, 0], ["H", "2i", 0.0227, 0.8682, 0.6904], ["H", "2i", 0.19, 0.2389, 0.4049], ["H", "2i", 0.2052, 0.2365, 0.8012], ["H", "2i", 0.3867, 0.8324, 0.8232], ["H", "2i", 0.4394, 0.1736, 0.8915], ["H", "2i", 0.4493, 0.7228, 0.4641], ["C", "2i", 0.0254, 0.3028, 0.3447], ["C", "2i", 0.2081, 0.6042, 0.5879], ["P", "2i", 0.2645, 0.4423, 0.1459], ["O", "2i", 0.0898, 0.5124, 0.2555], ["O", "2i", 0.1432, 0.2382, 0.0963], ["O", "2i", 0.2924, 0.7077, 0.0709], ["O", "2i", 0.2813, 0.1021, 0.8641], ["O", "2i", 0.2938, 0.792, 0.5092], ["O", "2i", 0.3008, 0.3741, 0.6044], ["O", "2i", 0.4625, 0.669, 0.7959]], "relaxed_in": "r²SCAN+rVV10", "starting_structure": "a measured one from the Crystallography Open Database"}, "ground_state": {"method": "r²SCAN+rVV10", "program": "dft", "energy_above_hull_meV_per_atom": 83, "band_gap_eV": 4.85, "magnetic_order": "none"}, "notes_on_the_results": {"notes": ["With 2% less and more volume (steps of 0.02 in ln V), and the shape and atoms relaxed, the pressure changes by +0.60 and −0.50 GPa, which is a bulk modulus of 27.6 GPa. Each 1% of volume changes a by 0.30%, b by 0.16% and c by 0.55%, and the angles too.", "The r²SCAN+rVV10 gap changes by −61 meV when squeezed and by +60 meV when stretched, so dE/d ln V is 3.02 eV and dE/dP is −109.6 meV per GPa.", "The least direct gap changes by −74 meV when squeezed and by +71 meV when stretched, so its dE/d ln V is 3.63 eV and its dE/dP is −131.6 meV per GPa.", "The remaining notes are on the crystal's structure and ground state.", "Its volume ends 5% smaller than in the measured structure from which it began. The calculation leaves out thermal and zero-point expansion."]}, "run_times": {"this_property": ["r²SCAN+rVV10 relaxation in a fixed cell, 11 runs (33 atoms, 140 k-points): from 20 s (2 steps) to 59 s (12 steps) on 16 vCPUs (AMD EPYC), summing to 8.0 min.", "r²SCAN+rVV10 single point with band energies, 3 runs (33 atoms, 36 k-points): from 11 s (bands at 56 k-points) to 14 s (bands at 59 k-points) on 16 vCPUs (AMD EPYC), summing to 37 s.", "Together these used 2.3 vCPU-hours."]}}